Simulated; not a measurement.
{"formula": "GeSi64", "space_group": "P-43m", "property": "phonon spectrum", "method": {"name": "harmonic phonons by finite displacements in r²SCAN", "program": "The DFT code for the forces and phonopy 4.13 for the interpolation, with our own scripts for the force constants and sums", "known_error": "In our tests on crystals that r²SCAN makes metals without moments, the entropy at 298 K was typically 2% from the measured one and at worst 13% too low (13 crystals), the highest optical frequency at Γ, without any longitudinal shift, typically 4% and at worst 14% (14), and the zone's boundary wasn't tested."}, "notes": ["The force constants are from frozen waves at 4 distinct wavevectors, on a superlattice that is at least 21 Å across.", "The electrons are smeared by 0.15 eV, which weakens any anomaly that comes from the Fermi surface.", "The sums over the modes are given whether or not the crystal survives to each temperature, and leave out anharmonicity, thermal expansion and the electrons' part.", "But for a few atoms, the crystal's cell is nearly 32 copies of a smaller one.", "The smaller cell's bands and phonon branches are folded into this one's zone, so a gap may be direct, or a state or mode lie at Γ, only by that folding.", "The k-points can move a metal's low modes far: in our tests a denser mesh raised one by half in one metal, and made a large imaginary one real in another.", "An instability that the Fermi surface causes between the calculated wavevectors could be missed, as could a weak one to a uniform strain.", "The Debye temperature is that of a Debye spectrum with the same mean frequency, and can lie far from the usual one, which rests on the sound waves.", "The dispersion's lines are in the reciprocal axes of the conventional cell, and run from Γ up to the wave that doubles the primitive cell. A point with * is interpolated, which is least sure for the lowest branches, and can make a real mode imaginary. Only the lowest and the highest modes are listed, and … stands for the rest."], "values": {"has_imaginary_modes": false, "highest_frequency_cm-1": 504, "optical_frequencies_at_gamma_cm-1": [63, 63, 63, 115, 115, 115, 117, 117, 117, 117, 117, 129, 129, 129, 130, 130, 130, 131, 131, 131, 135, 135, 135, 140, 140, 140, 142, 142, 142, 142, 144, 144, 149, 149, 149, 154, 154, 154, 169, 169, 169, 193, 193, 193, 196, 198, 198, 198, 198, 198, 201, 201, 201, 204, 205, 205, 205, 207, 207, 207, 207, 207, 212, 212, 212, 229, 229, 229, 232, 232, 239, 272, 272, 275, 275, 275, 277, 281, 281, 281, 283, 283, 283, 328, 328, 333, 333, 333, 351, 351, 351, 353, 353, 353, 353, 365, 365, 365, 365, 373, 373, 373, 378, 378, 378, 387, 387, 396, 396, 396, 399, 405, 411, 411, 411, 414, 414, 417, 421, 421, 421, 422, 422, 422, 438, 438, 438, 444, 444, 455, 455, 455, 458, 458, 458, 459, 460, 460, 460, 464, 464, 464, 466, 466, 467, 467, 467, 471, 471, 471, 472, 472, 472, 472, 473, 473, 473, 474, 474, 474, 477, 477, 477, 477, 481, 482, 482, 482, 483, 483, 484, 484, 484, 484, 484, 484, 485, 485, 485, 486, 486, 486, 488, 488, 489, 489, 489, 489, 489, 504, 504, 504], "frequencies_at_zone_boundary_cm-1": {"X": [52, 52, 59, 77, 77, 88, 88, 119, 122, 126, 127, 127, 129, 130, 131, 132, 132, 136, 136, 136, 138, 138, 141, 142, 142, 149, 149, 151, 151, 153, 153, 153, 153, 154, 156, 156, 156, 156, 156, 158, 158, 158, 165, 165, 165, 171, 171, 171, 172, 173, 175, 175, 176, 179, 179, 180, 180, 180, 191, 191, 201, 212, 215, 216, 216, 217, 217, 217, 217, 236, 237, 237, 244, 244, 246, 247, 247, 293, 301, 310, 310, 310, 314, 319, 319, 321, 322, 323, 323, 325, 327, 327, 329, 331, 332, 348, 354, 354, 354, 365, 370, 370, 370, 374, 374, 378, 379, 379, 380, 381, 385, 385, 387, 387, 399, 399, 405, 405, 418, 418, 419, 420, 429, 430, 432, 435, 435, 446, 450, 454, 454, 454, 456, 458, 458, 458, 459, 459, 459, 460, 460, 460, 461, 461, 462, 462, 463, 464, 464, 466, 466, 467, 468, 469, 470, 471, 471, 472, 472, 474, 474, 475, 475, 477, 477, 478, 479, 479, 480, 480, 480, 480, 481, 481, 481, 482, 482, 483, 483, 484, 484, 485, 486, 486, 486, 486, 486, 488, 488, 493, 493, 496, 496, 499, 501], "M": [53, 55, 55, 87, 90, 94, 94, 112, 113, 113, 117, 121, 121, 122, 123, 123, 126, 132, 132, 143, 146, 146, 147, 149, 150, 150, 152, 153, 154, 154, 154, 155, 155, 155, 155, 156, 161, 164, 164, 165, 166, 166, 168, 169, 169, 171, 171, 171, 171, 171, 177, 177, 177, 178, 178, 179, 186, 186, 186, 192, 193, 193, 194, 197, 199, 199, 207, 217, 217, 217, 218, 266, 268, 273, 273, 279, 279, 280, 280, 293, 302, 302, 302, 315, 317, 318, 318, 326, 328, 328, 328, 330, 333, 333, 334, 339, 340, 353, 353, 359, 359, 366, 367, 372, 372, 375, 376, 376, 379, 379, 387, 391, 392, 392, 406, 407, 407, 414, 419, 420, 420, 423, 425, 431, 434, 434, 440, 448, 449, 450, 450, 450, 450, 454, 454, 458, 460, 460, 460, 461, 464, 465, 465, 465, 466, 466, 466, 466, 466, 466, 467, 468, 468, 469, 470, 470, 471, 472, 472, 473, 474, 474, 474, 476, 477, 477, 477, 477, 478, 478, 478, 480, 480, 480, 481, 481, 483, 483, 483, 484, 484, 486, 486, 487, 488, 488, 488, 489, 493, 493, 493, 494, 494, 494, 497], "R": [54, 54, 54, 95, 95, 95, 97, 97, 97, 97, 97, 97, 97, 97, 100, 100, 111, 111, 111, 142, 142, 142, 145, 145, 146, 146, 146, 147, 147, 147, 148, 148, 148, 148, 148, 148, 148, 148, 151, 151, 168, 168, 168, 188, 195, 195, 195, 198, 198, 198, 200, 200, 201, 201, 201, 202, 202, 202, 202, 202, 202, 203, 203, 204, 209, 209, 209, 216, 216, 216, 218, 222, 222, 222, 227, 289, 289, 298, 298, 298, 314, 316, 316, 316, 316, 318, 318, 318, 320, 320, 320, 320, 320, 320, 320, 320, 323, 323, 323, 365, 365, 365, 373, 373, 373, 381, 381, 395, 405, 405, 405, 410, 410, 411, 411, 411, 412, 412, 412, 413, 413, 413, 414, 414, 414, 417, 437, 437, 437, 440, 440, 461, 461, 461, 461, 465, 465, 465, 465, 465, 465, 465, 466, 467, 467, 468, 468, 468, 469, 469, 469, 469, 470, 470, 471, 471, 471, 472, 472, 472, 475, 477, 477, 477, 477, 477, 477, 477, 477, 477, 477, 477, 477, 480, 480, 480, 482, 482, 482, 485, 485, 485, 488, 488, 492, 492, 492, 492, 492, 492, 493, 493, 493, 494, 494]}, "dispersion_cm-1": {"(ζ, 0, 0)": {"ζ = 0": [0, 0, 0, 63, 63, 63, 115, 115, 115, 117, 117, 117, 117, 117, 129, 129, 129, 130, 130, 130, 131, 131, 131, 135, 135, 135, 140, 140, 140, 142, 142, 142, 142, 144, 144, 149, 149, 149, 154, 154, 154, "…", 486, 486, 486, 488, 488, 489, 489, 489, 489, 489, 504, 504, 504], "ζ = 1/4*": [37, 37, 54, 65, 65, 68, 110, 110, 119, 121, 121, 121, 126, 126, 127, 128, 132, 134, 134, 134, 137, "…", 488, 488, 488, 494, 502, 502, 503], "ζ = 1/2": [52, 52, 59, 77, 77, 88, 88, 119, 121, 126, 127, 127, 129, 130, 131, 132, 132, 136, 136, 136, 138, 138, "…", 488, 493, 493, 496, 496, 499, 501]}, "(ζ, ζ, 0)": {"ζ = 0": [0, 0, 0, 63, 63, 63, 115, 115, 115, 117, 117, 117, 117, 117, 129, 129, 129, 130, 130, 130, 131, 131, 131, 135, 135, 135, 140, 140, 140, 142, 142, 142, 142, 144, 144, 149, 149, 149, 154, 154, 154, "…", 486, 486, 486, 488, 488, 489, 489, 489, 489, 489, 504, 504, 504], "ζ = 1/4*": [42, 47, 58, 65, 69, 92, 108, 113, 116, 118, 119, 119, 124, 125, 126, "…", 492, 494, 499, 500, 502], "ζ = 1/2": [53, 55, 55, 87, 90, 94, 94, 112, 113, 113, 117, 121, 121, 122, 123, 123, 126, 132, 132, 143, "…", 493, 493, 493, 494, 494, 494, 497]}, "(ζ, ζ, ζ)": {"ζ = 0": [0, 0, 0, 63, 63, 63, 115, 115, 115, 117, 117, 117, 117, 117, 129, 129, 129, 130, 130, 130, 131, 131, 131, 135, 135, 135, 140, 140, 140, 142, 142, 142, 142, 144, 144, 149, 149, 149, 154, 154, 154, "…", 486, 486, 486, 488, 488, 489, 489, 489, 489, 489, 504, 504, 504], "ζ = 1/4*": [50, 50, 56, 68, 68, 107, 110, 110, 114, 114, 114, 117, 117, 119, 123, 123, 124, 128, 132, 132, 141, 143, 143, "…", 489, 489, 490, 493, 493, 497, 500, 500], "ζ = 1/2": [54, 54, 54, 95, 95, 95, 97, 97, 97, 97, 97, 97, 97, 97, 100, 100, 111, 111, 111, 142, 142, 142, 145, 145, 146, 146, 146, 147, 147, 147, 148, 148, 148, 148, 148, 148, 148, 148, 151, 151, 168, 168, 168, "…", 488, 488, 492, 492, 492, 492, 492, 492, 493, 493, 493, 494, 494]}}, "density_of_states": {"bin_width_cm-1": 40, "percent_of_modes": [0, 2, 4, 13, 11, 6, 2, 5, 7, 7, 7, 23, 12]}, "mean_frequency_cm-1": 323, "mean_frequency_by_element_cm-1": {"Ge": 96, "Si": 326}, "debye_temperature_of_the_mean_frequency_K": 619, "widest_gap_cm-1": 0, "zero_point_energy_meV_per_atom": 60.0, "vibrational_free_energy_meV_per_atom": {"50 K": 60, "100 K": 59, "200 K": 50, "298 K": 33, "600 K": -55, "1000 K": -229}, "vibrational_entropy_J_per_K_mol_atoms": {"50 K": 1.0, "100 K": 4.4, "200 K": 12.6, "298 K": 19.8, "600 K": 35.3, "1000 K": 47.5}, "isochoric_heat_capacity_J_per_K_mol_atoms": {"50 K": 2.5, "100 K": 7.8, "200 K": 16.0, "298 K": 20.0, "600 K": 23.5, "1000 K": 24.4}, "isochoric_specific_heat_at_298_K_J_per_g_K": 0.696, "mean_on_site_force_constant_N_per_m": {"Ge": 71, "Si": 208}, "rms_displacement_along_one_axis_at_298_K_Å": {"Ge": 0.158, "Si": 0.08}, "rms_displacement_along_one_axis_at_0_K_Å": {"Ge": 0.059, "Si": 0.049}}, "structure": {"cell": {"a": 10.92}, "sites": [["Ge", "1a", 0, 0, 0], ["Si", "4e", 0.1324, 0.1324, 0.1324], ["Si", "4e", 0.2563, 0.2563, 0.2563], ["Si", "4e", 0.6249, 0.6249, 0.6249], ["Si", "4e", 0.7496, 0.7496, 0.7496], ["Si", "6f", 0.2546, 0, 0], ["Si", "6g", 0.2504, 0.5, 0.5], ["Si", "12h", 0.2504, 0.5, 0], ["Si", "12i", 0.1264, 0.1264, 0.6239], ["Si", "12i", 0.3765, 0.3765, 0.1245]], "relaxed_in": "r²SCAN", "starting_structure": "a calculated one from the Open Quantum Materials Database"}, "ground_state": {"method": "r²SCAN", "program": "dft", "energy_above_hull_meV_per_atom": 70, "magnetic_order": "none"}, "notes_on_the_results": {"notes": ["The zone's boundary is listed only where a wave doubles the cell. The softest mode there has 62% of its kinetic energy on Ge and 38% on Si, and moves the atoms mostly across the wavevector. Ge moves furthest.", "The spectrum has no gap wider than 6 cm⁻¹.", "The remaining notes are on the crystal's structure and ground state.", "The ground state's Fermi level lies about 0.3 eV above a gap of about 0.8 eV, with 2 electrons between them for every 65 atoms."]}, "run_times": {"this_property": ["r²SCAN single point, 92 runs: from 68 s (65 atoms, 128 k-points) to 12 min (130 atoms, 64 k-points) on 16 vCPUs, summing to 8.7 h.", "phonopy, phonon spectrum and thermal properties from given force constants (65 atoms): 3 s on 4 vCPUs (AMD EPYC).", "phonopy, phonon density of states from given force constants (65 atoms): 3 s on 4 vCPUs (AMD EPYC).", "phonopy, phonon dispersion from given force constants (65 atoms): 2 s on 4 vCPUs (AMD EPYC).", "Together these used 139 vCPU-hours."]}}